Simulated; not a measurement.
{"formula": "MoMnRh14", "space_group": "P4/mmm", "property": "altermagnetism and spin splitting", "method": {"name": "r²SCAN", "program": "dft", "known_error": "Its classing of a given order agreed with a second analysis for all 137 antiferromagnets in our tests, so it is as sure as the calculated order and structure."}, "notes": ["The remaining notes are on the crystal's structure and ground state.", "r²SCAN can give a metal moments that are too large, or that the real one lacks, and can choose the wrong order."], "values": {"is_altermagnet": false, "largest_spin_moment_within_a_sphere_μB": 3.78}, "structure": {"cell": {"a": 5.393, "c": 7.6}, "sites": [["Mo", "1a", 0, 0, 0], ["Mn", "1c", 0.5, 0.5, 0], ["Rh", "1b", 0, 0, 0.5], ["Rh", "1d", 0.5, 0.5, 0.5], ["Rh", "2e", 0, 0.5, 0.5], ["Rh", "2f", 0, 0.5, 0], ["Rh", "8r", 0.2489, 0.2489, 0.2487]], "relaxed_in": "r²SCAN", "starting_structure": "a calculated one from the Alexandria database"}, "ground_state": {"method": "r²SCAN", "program": "dft", "energy_above_hull_meV_per_atom": 32, "magnetic_order": "antiferromagnetic"}, "notes_on_the_results": {"notes": ["In the calculated order, spins are opposed in all of the Mn–Mn pairs at 5.39 Å and in all at 7.60 Å. The real crystal's pattern can be another.", "It isn't an altermagnet, since a translation takes one spin's atoms to the other's, which makes the two spins' bands the same at every k-point. None of the orders that were searched is one."]}}